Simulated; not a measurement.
{"formula": "Cs2AgNpI6", "space_group": "P-3m1", "property": "orbital make-up of the electronic states", "method": {"name": "r²SCAN+U (U = 1 eV on Np), with Löwdin's projections of the states", "program": "dft", "known_error": "We haven't tested it with a U on an f shell, and without a U another choice of orbitals often changes a share by 10 to 60% of itself, and typically moves a centre by 0.1 eV, or by 0.3 for an early metal's d and 0.7 for a metal's p."}, "notes": ["The DFT code projects the states on free atoms' orbitals, made orthogonal by Löwdin's method, and our own script averages over energy, so counts and shares are approximate.", "A shell's centre is the mean energy of the middle 80% of its filled states, over all its element's atoms, and its marks are the means around their 10% and 90% points. Its count includes its share of the bonds, so a formally empty shell has one too.", "Energies are from the valence-band top, and states are counted down to −12 eV, or −17 for Cs 5p, Np 6d and I 5p. A shell may have gaps between its marks, so its centre is a mean and needn't be a level. Weight in a distant band can pull a mark far out, and the centre too.", "The U lowers the filled states of the shell that it acts on and raises the empty ones, so these figures depend on its size.", "In reality the 5f states of Np are much changed by spin–orbit coupling and by correlation, which are left out, so their figures are only a rough guide.", "The shares of the highest filled and the lowest empty state are means over any states that are degenerate with them. Those within 0.3 eV can differ, since a flatter band nearby can outweigh that state.", "The rest of the states lies in shells that aren't named, such as most elements' outer s, or in no orbital, as between the atoms. Most metals' empty p shells aren't projected on, so their neighbours' counts and shares take in part of that weight.", "The empty d shell of Cs isn't projected on, so the other atoms' shares take in part of that weight.", "The d shell of Np is wide enough to take in part of the neighbours' states, so its weight in the filled states can be too high.", "These states are calculated without spin–orbit coupling, which would split Cs 5p and I 5p.", "The remaining notes are on the crystal's structure and ground state.", "The ground state's moments on neptunium are the spins alone, without the orbital moments that spin–orbit coupling brings. The real moments on neptunium, and their order, may be quite different, or they may vanish.", "With spin–orbit coupling a gap in r²SCAN+U is usually too narrow, so it needn't be nearer the real one than the gap without.", "r²SCAN+U can choose the wrong magnetic order, or give one to a crystal that really has none."], "caution": "The crystal's structure or ground state is in some doubt; see the notes after the results.", "structure": {"cell": {"a": 8.531, "c": 7.2}, "sites": [["Cs", "2d", "1/3", "2/3", 0.2508], ["Ag", "1a", 0, 0, 0], ["Np", "1b", 0, 0, 0.5], ["I", "6i", 0.1705, 0.8295, 0.7549]], "relaxed_in": "r²SCAN+U (U = 1 eV on Np)", "starting_structure": "a calculated one from the Alexandria database"}, "values": {"filled_shells": {"Cs 5p": {"electrons_per_atom": 6.0, "centre_eV": -8.2, "lower_mark_eV": -8.2, "upper_mark_eV": -8.2}, "Ag 4d": {"electrons_per_atom": 9.9, "centre_eV": -2.88, "lower_mark_eV": -3.5, "upper_mark_eV": -1.2}, "Np 6d": {"electrons_per_atom": 2.0, "centre_eV": null, "lower_mark_eV": null, "upper_mark_eV": -1.5}, "Np 5f": {"electrons_per_atom": 4.2, "centre_eV": -0.47, "lower_mark_eV": -1.6, "upper_mark_eV": -0.1}, "I 5p": {"electrons_per_atom": 5.4, "centre_eV": -1.8, "lower_mark_eV": -3.1, "upper_mark_eV": -0.6}}, "shares_within_0.3_eV_of_the_valence_band_top_percent": {"Np 5f": 53, "I 5p": 40, "Ag 4d": 6, "the rest": 1}, "shares_within_0.3_eV_of_the_conduction_band_bottom_percent": {"Np 5f": 91, "I 5p": 4, "Np 6d": 2, "the rest": 3}, "shares_of_the_highest_filled_state_percent": {"Np 5f": 63, "I 5p": 36, "the rest": 1}, "shares_of_the_lowest_empty_state_percent": {"Np 5f": 75, "Np 6d": 7, "I 5p": 4, "the rest": 14}, "other_spins_edge_below_the_valence_band_top_eV": 0.23, "other_spins_edge_above_the_conduction_band_bottom_eV": 0.3, "top_and_bottom_have_opposite_spins": false}, "ground_state": {"method": "r²SCAN+U", "program": "dft", "energy_above_hull_meV_per_atom": 0, "magnetic_order": "ferromagnetic", "kind_of_order_is_decided_in_this_method": false}, "notes_on_the_results": {"notes": ["Part of Np 6d lies far down, among the s bands, which pull its lower mark down to −11.9 eV, and can pull its centre too, which comes out at −3.38 eV, so neither is given as a value.", "The highest energy at which Cs 5p holds most of the states is −8.14 eV, and the next band begins 4.15 eV above that.", "The remaining notes are on the crystal's structure and ground state.", "The magnetic order is undecided, since the lowest states are too close to rank with confidence. The spins lie 7.2 Å or more apart and hardly couple, so they would be paramagnetic at all but the lowest temperatures.", "The electrons with a U may settle in several states, and this is the lowest that a search found in this cell."]}, "run_times": {"this_property": ["r²SCAN+U single point with density of states (10 atoms, 4×4×4 k-mesh, 8×8×8 k-mesh for the density of states, spin-polarised): 50 s on 16 vCPUs (Intel Xeon)."]}}